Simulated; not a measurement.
{"formula": "C6H4Cl2CoN2", "space_group": "Pnma", "property": "band gap", "method": {"name": "HSE06, without phonons or spin–orbit coupling", "program": "dft", "known_error": "In our tests on 44 magnetic insulators of 3d metals, HSE06 missed the measured gap, mostly an edge of absorption, by 0.7 eV on average, and was usually too wide."}, "notes": ["The least direct gap is taken within one spin.", "Excitations within a partly filled d shell can absorb light far below this gap.", "Coordinates of k are in the reciprocal axes of the conventional cell.", "The remaining notes are on the crystal's structure and ground state.", "r²SCAN+rVV10 can choose the wrong magnetic order, or give one to a crystal that really has none."], "caution": "The crystal's structure or ground state is in some doubt; see the notes after the results.", "structure": {"cell": {"a": 16.088, "b": 3.535, "c": 14.158}, "sites": [["Co", "4c", 0.0218, 0.25, 0.1115], ["C", "4c", 0.1145, 0.25, 0.2921], ["C", "4c", 0.167, 0.25, 0.4537], ["C", "4c", 0.1816, 0.25, 0.3545], ["C", "4c", 0.2035, 0.25, 0.1643], ["C", "4c", 0.2626, 0.25, 0.3186], ["C", "4c", 0.2731, 0.25, 0.2217], ["N", "4c", 0.1558, 0.25, 0.5343], ["N", "4c", 0.1257, 0.25, 0.1986], ["H", "4c", 0.0509, 0.25, 0.3174], ["H", "4c", 0.2094, 0.25, 0.0882], ["H", "4c", 0.3154, 0.25, 0.3659], ["H", "4c", 0.3342, 0.25, 0.1902], ["Cl", "4c", 0.0468, 0.25, 0.8065], ["Cl", "4c", 0.4121, 0.25, 0.5135]], "relaxed_in": "r²SCAN+rVV10", "starting_structure": "a measured one from the Crystallography Open Database"}, "values": {"band_gap_eV": 3.6, "gap_type": "indirect", "valence_top_at": "Γ", "conduction_bottom_at": "zone-boundary point k = (0, 0.5, 0.5)", "least_direct_gap_eV": 3.85, "least_direct_gap_at": "zone-boundary point k = (0, 0.5, 0.5)"}, "ground_state": {"method": "r²SCAN+rVV10", "program": "dft", "energy_above_hull_meV_per_atom": 253, "band_gap_eV": 1.61, "magnetic_order": "ferromagnetic", "kind_of_order_is_decided_in_this_method": false}, "notes_on_the_results": {"notes": ["Both edges belong to the majority spin.", "The remaining notes are on the crystal's structure and ground state.", "The crystal's relaxation moved far from the starting structure.", "The magnetic order is undecided, since the lowest states are too close to rank with confidence."]}, "run_times": {"this_property": ["HSE06 single point with band energies (60 atoms, 10 k-points, bands at 9 k-points, spin-polarised): 2.6 min on 32 vCPUs (AMD EPYC)."]}}